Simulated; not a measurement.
{"formula": "Co2NbSn", "space_group": "Fm-3m", "property": "magnetic ground state among collinear orders", "method": {"name": "r²SCAN", "program": "dft", "known_error": "On metals of V to Ni other than oxides and halides in our tests, it told rightly whether a magnet has a net moment or is an antiferromagnet in 82 of 96, made strong magnets' net moments 14% too large on average, and gave moments to 13 of 22 that have no magnetic order. Its competing phases and elements may have used any of our builds. Put on one zero, their energies agreed within 0.13 meV per atom in nine of ten, but about one magnetic run in fifty ended in another state."}, "notes": ["The moments are spins alone, and a site's is that within a sphere whose radius is about 0.4 of its atom's shortest bond.", "The values with spin–orbit coupling rest on a further run, with no atom moved and the spins started along c. All the others leave it out.", "The polarisation is averaged over about 0.1 eV.", "Moments that are too large can reverse the polarisation's sign, as they do in iron.", "r²SCAN puts the magnetic metals Cr, Fe and Co too low in energy beside many of their compounds, so one that has been made can seem unstable, most of all where that element is among its competing phases.", "In our tests r²SCAN made most magnetic metals' net moments too large, a few by over half. A weak moment can be several times too large, and even a large one may not be real."], "caution": "Some of these results are doubtful; see the notes after them.", "structure": {"cell": {"a": 6.161}, "sites": [["Co", "8c", 0.25, 0.25, 0.25], ["Nb", "4a", 0, 0, 0], ["Sn", "4b", 0.5, 0.5, 0.5]], "relaxed_in": "r²SCAN", "starting_structure": "a calculated one from the Open Quantum Materials Database"}, "values": {"magnetic_order": "ferromagnetic", "kind_of_order_is_decided_in_this_method": true, "net_moment_μB_per_formula_unit": 2.99, "magnetisation_T": 0.6, "site_moments_μB": {"Co": 1.44, "Nb": 0.21}, "spin_polarisation_at_fermi_level_percent": 93, "with_spin_orbit": {"sizes_of_spin_moments_μB": {"Co": 1.44, "Nb": 0.2}, "net_spin_moment_μB_per_formula_unit": 2.99}, "without_it_on_the_same_k_points": {"sizes_of_spin_moments_μB": {"Co": 1.45, "Nb": 0.2}, "net_spin_moment_μB_per_formula_unit": 2.99}, "list_of_orders": [{"order": "parallel spins", "energy_meV_per_magnetic_atom": 0}, {"order": "spins opposed in 1/6 of the Co–Co pairs at 3.08 Å and 1/3 at 4.36 Å", "energy_meV_per_magnetic_atom": 47}, {"order": "spins opposed in 1/3 of the Co–Co pairs at 3.08 Å and half at 4.36 Å", "energy_meV_per_magnetic_atom": 91}, {"order": "spins opposed in 1/3 of the Co–Co pairs at 3.08 Å and 7/12 at 4.36 Å", "energy_meV_per_magnetic_atom": 96}, {"order": "spins opposed in all of the Co–Co pairs at 3.08 Å and none at 4.36 Å", "energy_meV_per_magnetic_atom": 245}]}, "measured": ["Measured: saturation moment per atom 0.13 μB (L2_1).", "Measured: saturation moment per atom 0.172 μB."], "ground_state": {"method": "r²SCAN", "program": "dft", "energy_above_hull_meV_per_atom": 95}, "notes_on_the_results": {"notes": ["By their coarse meshes of k-points, the list's energies can be several meV off.", "The crystal's relaxation began in space group Pmma with 16 atoms in the primitive cell, and ended within 0.03 Å of the higher symmetry of space group Fm-3m.", "This is the lowest state found from 22 collinear starts. The list's distances and energies, per Co, are from rougher runs with fewer k-points, on the structure relaxed from parallel spins. With the two compared states relaxed and with the full k-points, the best other state of short period (spins opposed in 1/3 of the pairs at 3.08 Å and 2/3 at 4.36 Å) lies 86 meV per Co higher. An order that turns over less often, as with two layers up and two down, or unevenly, as with one spin in four, lies closer to parallel spins, at +43 meV per Co with the full k-points, but isn't counted as the best other state. The list leaves out further states, from +100 up.", "The best other state, which lay at +115 meV per Co in the rougher runs, has relaxed into a structure that differs from the ground state's by a strain of up to 5.5%. A start with parallel spins that is relaxed from there reaches no clearly lower form.", "It isn't a half-metal: the minority spin has a gap of 1.02 eV, but the Fermi level lies 0.10 eV above it."]}}